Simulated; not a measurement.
{"formula": "AmTiSbO6", "space_group": "P312", "property": "Bader charges", "method": {"name": "r²SCAN, with Bader's analysis of the density", "program": "our DFT code", "known_error": "In our tests on over 100 crystals, our DFT code's and VASP's mean charges of an element differed by 0.01 e in the median, and by about 0.3 e at most, in perchlorates, where our DFT code's match a calculation with all the electrons."}, "notes": ["A Bader charge is not an oxidation state: in a salt it's usually smaller, and in an alloy it also counts how the atoms share the space.", "Our own script averages the atoms' charges, and gives any maximum of the density on a bond between two like atoms of a non-metal or metalloid to those atoms.", "The values leave out spin–orbit coupling.", "The remaining notes are on the crystal's structure and ground state.", "Nearly all the compounds of Am from which the hull is built are copies of like elements' compounds, so a missing competing phase is likelier than usual.", "A partly filled 5f shell has several states in r²SCAN, and a calculation can end in one that is up to 0.1 eV per atom above the lowest, with another gap and another ranking of the magnetic orders. In our tests against measurement, r²SCAN bound trivalent americium too weakly, by about 0.8 eV for each Am atom, and tetravalent by 0.4. So it can make americium divalent where it really isn't.", "The ground state's moments on americium are the spins alone, without the orbital moments that spin–orbit coupling brings. In trivalent americium, the usual kind, the orbital moment cancels the spin, so americium may really have no moment.", "r²SCAN puts the filled 5f levels of americium too high and the empty ones too low, so the real gap may be much wider than r²SCAN's, as it was by 1.5 to 2 eV in our tests of three dioxides.", "The ground state's two gaps alone don't show whether spin–orbit coupling has inverted the bands.", "With spin–orbit coupling a gap in r²SCAN is usually too narrow, unless the bands are inverted, so it needn't be nearer the real one than the gap without.", "r²SCAN can choose the wrong magnetic order, or give one to a crystal that really has none."], "caution": "The crystal's structure or ground state is in some doubt; see the notes after the results.", "structure": {"cell": {"a": 5.206, "c": 5.043}, "sites": [["Am", "1a", 0, 0, 0], ["Ti", "1d", "1/3", "2/3", 0.5], ["Sb", "1f", "2/3", "1/3", 0.5], ["O", "6l", 0.0019, 0.3695, 0.2846]], "relaxed_in": "r²SCAN", "starting_structure": "a calculated one, made by putting other elements into a structure from the Materials Project or the Crystallography Open Database, with its cell estimated from like compounds, by learned potentials and a fit to DFT's volumes"}, "values": {"mean_charges_e": {"Am": 2.25, "Ti": 2.35, "Sb": 3.07, "O": -1.28}, "mean_basin_volumes_Å3": {"Am": 18.4, "Ti": 6.8, "Sb": 8.8, "O": 14.0}}, "ground_state": {"method": "r²SCAN", "program": "our DFT code", "energy_above_hull_meV_per_atom": 21, "magnetic_order": "ferromagnetic", "kind_of_order_is_decided_in_this_method": false}, "notes_on_the_results": {"notes": ["The remaining notes are on the crystal's structure and ground state.", "The magnetic order is undecided, since the lowest states are too close to rank with confidence.", "A distortion to a lower symmetry strains the crystal by up to 1.3% and shifts atoms by up to 0.03 Å, which is averaged out in the structure that is given."]}, "run_times": {"this_property": ["Our DFT code, r²SCAN single point with Bader charges (9 atoms, 320 k-points, spin-polarised): 47 s on 16 vCPUs (AMD EPYC)."]}}